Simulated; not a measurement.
{"formula": "LiCoO2", "space_group": "R-3m", "property": "the optical frequencies, with the atoms that move in each", "method": {"name": "lattice dynamics at Γ, starting from the crystal as relaxed in r²SCAN+rVV10", "program": "our DFT code", "run_in": "r²SCAN+rVV10", "as_run": ["Our DFT code calculated the vibrations at Γ from displacements in r²SCAN+rVV10, for the relaxed crystal."], "in_general": "The harmonic frequencies at the zone centre of the primitive cell are calculated in the ground state's own method and magnetic order, for a metal or an insulator. They leave out the longitudinal shift, anharmonicity and the rest of the zone, so they can't show that a crystal is stable. Against 15 or more crystals' measurements, r²SCAN's and HSE06's highest frequency was typically 2 or 3% off, more if soft. Our DFT code gives the force constants, or VASP the forces on displaced atoms, from which our own scripts take them. The scripts impose the crystal's symmetry and the acoustic sum rule, and find the modes."}, "notes": ["Our DFT code calculated the vibrations at Γ from displacements in r²SCAN+rVV10, for the relaxed crystal."], "structure": {"cell": {"a": 2.802, "c": 13.874}, "sites": [["Li", "3a", 0, 0, 0], ["Co", "3b", 0, 0, 0.5], ["O", "6c", 0, 0, 0.24]], "relaxed_in": "r²SCAN+rVV10", "starting_structure": "a measured one from the Crystallography Open Database"}, "values": {"lowest_optical_vibration_at_Γ_in_cm⁻¹": 260, "highest_vibration_at_Γ_without_the_longitudinal_shift_in_cm⁻¹": 613}, "notes_on_the_results": {"notes": ["Optical vibrations at Γ in cm⁻¹, each with the element that has the largest share of its kinetic energy: 260 (×2, 93% Li), 420 (87% Li), 501 (×2, 100% O), 557 (×2, 66% O), 590 (54% O), 613 (100% O). In a polar crystal these are the transverse frequencies.", "Each element's frequency in cm⁻¹, if one of its atoms moved in every primitive cell, all in step, with the other atoms held, as a root mean square over sites and directions: Li 317, Co 345 and O 500. That leaves out the forces between an atom and its own copies, the nearest 2.8 Å away, so an atom that moved alone could be far faster. The root mean square of all the frequencies at Γ, with the three acoustic ones as zero, is 424 cm⁻¹."]}, "run_times": {"this_calculation": ["Our DFT code, r²SCAN+rVV10 finite-difference Γ-point phonons with their ground state (4 atoms, 500 k-points): 2.6 min on 4 vCPUs (Intel Xeon)."]}}